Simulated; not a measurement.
{"formula": "K2Tl2SnO6", "space_group": "C2/m", "property": "orbital make-up of the electronic states", "method": {"name": "r²SCAN, with Löwdin's projections of the states", "program": "our DFT code", "known_error": "In our tests on 61 crystals, our DFT code and VASP agreed within 0.05 eV on a centre and 1 point on a share nine times in ten, but another choice of orbitals often changes a share by 10 to 60% of itself, and typically moves a centre by 0.1 eV, or by 0.3 for an early metal's d and 0.7 for a metal's p."}, "notes": ["Our DFT code projects the states on free atoms' orbitals, made orthogonal by Löwdin's method, and our own script averages over energy, so counts and shares are approximate.", "A shell's centre is the mean energy of the middle 80% of its filled states, over all its element's atoms, and its marks are the means around their 10% and 90% points. Its count includes its share of the bonds, so a formally empty shell has one too.", "What a shell has below the lowest energy that is counted, as in the 2s bands of N, O and F, is left out, so its count can be short.", "Energies are from the valence-band top, and states are counted down to −12 eV, or −17 for K 3p, Tl 6s and Sn 5s. A shell may have gaps between its marks, so its centre is a mean and needn't be a level. Weight in a distant band can pull a mark far out, and the centre too.", "The shares of the highest filled and the lowest empty state are means over any states that are degenerate with them. Those within 0.3 eV can differ, since a flatter band nearby can outweigh that state.", "These states are calculated without spin–orbit coupling, which would split Sn 5p and Tl 6p.", "The remaining notes are on the crystal's structure and ground state.", "The gap of an oxide of Zn, Cd, In or tetravalent Sn in r²SCAN is often half the real one."], "caution": "Some of these results are doubtful; see the notes after them.", "values": {"filled_shells": {"K 3p": {"electrons_per_atom": 6.0, "centre_eV": -12.07, "lower_mark_eV": -12.4, "upper_mark_eV": -11.9}, "Tl 6s": {"electrons_per_atom": 0.8, "centre_eV": -4.93, "lower_mark_eV": -5.9, "upper_mark_eV": -4.3}, "Tl 6p": {"electrons_per_atom": 0.7, "centre_eV": -2.49, "lower_mark_eV": -4.3, "upper_mark_eV": -1.3}, "Sn 5s": {"electrons_per_atom": 0.7, "centre_eV": -5.63, "lower_mark_eV": -6.1, "upper_mark_eV": -4.7}, "Sn 5p": {"electrons_per_atom": 0.9, "centre_eV": -3.07, "lower_mark_eV": -4.7, "upper_mark_eV": -1.8}, "O 2p": {"electrons_per_atom": 5.0, "centre_eV": -1.72, "lower_mark_eV": -4.6, "upper_mark_eV": -0.3}}, "shares_within_0.3_eV_of_the_valence_band_top_percent": {"O 2p": 93, "the rest": 6}, "shares_within_0.3_eV_of_the_conduction_band_bottom_percent": {"O 2p": 32, "Tl 6s": 21, "Sn 5s": 3, "Tl 6p": 1, "the rest": 44}, "shares_of_the_highest_filled_state_percent": {"O 2p": 94, "the rest": 6}, "shares_of_the_lowest_empty_state_percent": {"O 2p": 27, "Tl 6s": 20, "Sn 5s": 3, "the rest": 50}}, "structure": {"cell": {"a": 5.812, "b": 9.913, "c": 6.58, "beta": 108.04}, "sites": [["K", "4g", 0, 0.1723, 0], ["Tl", "4h", 0, 0.3347, 0.5], ["Sn", "2c", 0, 0, 0.5], ["O", "4i", 0.2414, 0, 0.3208], ["O", "8j", 0.2138, 0.156, 0.6822]], "relaxed_in": "r²SCAN", "starting_structure": "a calculated one from the Alexandria database"}, "ground_state": {"method": "r²SCAN", "program": "our DFT code", "energy_above_hull_meV_per_atom": 5, "magnetic_order": "none"}, "notes_on_the_results": {"notes": ["The highest energy at which K 3p holds most of the states is −11.82 eV, and the next band begins 1.75 eV above that.", "The rest of the states lies in shells that aren't named, such as most elements' outer s, or in no orbital, as between the atoms. At the conduction-band bottom it is so large that the named shells are a poor description. Most metals' empty p shells aren't projected on, so their neighbours' counts and shares take in part of that weight."]}, "run_times": {"this_property": ["Our DFT code, r²SCAN single point with density of states (11 atoms, 100 k-points, 1,296-point k-mesh for the density of states): 22 s on 16 vCPUs (Intel Xeon)."]}}